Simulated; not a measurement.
{"formula": "Al2MoO6", "space_group": "P4_2/mnm", "property": "electric field gradients and quadrupole couplings", "method": {"name": "r²SCAN", "program": "dft", "known_error": "In our tests on 74 crystals, 83 quadrupole couplings of various elements lay typically 10% from the measured ones, and within 25% four times in five, though small ones can be far off."}, "notes": ["The gradients are for atoms at rest. Vzz is the tensor's principal value of largest size. A coupling is the size of eQVzz/h, for the isotope's tabulated quadrupole moment Q (Stone, IAEA, INDC(NDS)-0833, 2021). A site's number counts its element's sites in the structure's order.", "The remaining notes are on the crystal's structure and ground state.", "The gap in r²SCAN is typically 20 to 30% too narrow, by our tests."], "caution": "Some of these results are doubtful; see the notes after them.", "structure": {"cell": {"a": 4.487, "c": 8.572}, "sites": [["Al", "4e", 0, 0, 0.336], ["Mo", "2a", 0, 0, 0], ["O", "4f", 0.305, 0.305, 0], ["O", "8j", 0.3019, 0.3019, 0.3338]], "relaxed_in": "r²SCAN", "starting_structure": "a calculated one from the Alexandria database"}, "values": {"sites": {"Al": {"Vzz_1e21_V_per_m2": 0.45, "asymmetry": 0.22, "Vzz_axis": "at right angles to c (towards a neighbouring O)", "isotope": "27Al", "quadrupole_coupling_size_MHz": 1.58, "highest_NQR_line_MHz": 0.47}, "Mo": {"Vzz_1e21_V_per_m2": -3.99, "asymmetry": 0.92, "isotope": "95Mo", "quadrupole_coupling_size_MHz": 2.12, "highest_NQR_line_MHz": 0.569}, "O1": {"Vzz_1e21_V_per_m2": -3.76, "asymmetry": 0.72, "isotope": "17O", "quadrupole_coupling_size_MHz": 2.32, "highest_NQR_line_MHz": 0.644}, "O2": {"Vzz_1e21_V_per_m2": -3.03, "asymmetry": 0.99, "isotope": "17O", "quadrupole_coupling_size_MHz": 1.87, "highest_NQR_line_MHz": 0.497}}}, "ground_state": {"method": "r²SCAN", "program": "dft", "energy_above_hull_meV_per_atom": 60, "magnetic_order": "none"}, "notes_on_the_results": {"notes": ["By Löwdin's projections, Al's p orbital along the axis of Vzz holds 0.43 electrons, and the two across it 0.41 each on average. These counts move charge from anions to cations, so they compare only between sites with like neighbours, and to about 0.03 electron. In our tests an imbalance of under 0.2 electron followed the gradient poorly.", "Where the asymmetry is near 1, Vzz's sign and axis say little."]}, "run_times": {"this_property": ["r²SCAN single point with electric field gradients (18 atoms, 216 k-points): 8 s on 4 vCPUs (AMD EPYC).", "r²SCAN single point (18 atoms, 216 k-points): 11 s on 4 vCPUs (AMD EPYC).", "Together these used 76 vCPU-seconds."]}}